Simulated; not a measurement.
{"formula": "RbCdVCl6", "space_group": "C2", "property": "magnetocrystalline anisotropy and orbital moments", "method": {"name": "r²SCAN with spin–orbit coupling, in the projected form, by second variation", "program": "dft", "known_error": "Our tests hardly cover such a crystal, and so don't give its error. r²SCAN has no unique form for spins that can tilt. On 60 random magnets with small cells, in the DFT code but with older PAW data and coarser k-meshes, the spin–orbit part in its multicollinear form, which we trust less, differed from the projected form's by a median of 21%, and had the other sign for 6. In the projected form, second variation came within 10% of self-consistent runs for 56 of the 58 of those that had both."}, "notes": ["These values belong to the calculated collinear order, which may well not be the real one, and another order would have others.", "Spin–orbit coupling is added to the collinear state by second variation. In r²SCAN the spin moments within atomic spheres are V ±1.73 μB. This calculation leaves out the U, so its moments and gap differ from the ground state's. Without spin–orbit coupling, and on a rough k-mesh, the gap is about 1.0 eV.", "An element's sites are numbered as they come in the structure.", "The remaining notes are on the crystal's structure and ground state.", "The crystal's structure is within 0.1 Å of space group P312.", "In our tests on five chlorides and bromides, the gap in r²SCAN with a U was up to 1.5 eV too narrow.", "r²SCAN+U+rVV10 can choose the wrong magnetic order, or give one to a crystal that really has none.", "With a U, an order of the d orbitals can distort a crystal far more than it really does."], "caution": "Some of these results are doubtful; see the notes after them.", "structure": {"cell": {"a": 6.534, "b": 11.366, "c": 7.077, "beta": 90.28}, "sites": [["Rb", "2a", 0, 0, 0], ["Cd", "2b", 0, 0.3337, 0.5], ["V", "2b", 0, 0.6671, 0.5], ["Cl", "4c", 0.1228, 0.5124, 0.7032], ["Cl", "4c", 0.1647, 0.8072, 0.7004], ["Cl", "4c", 0.2015, 0.1771, 0.6971]], "relaxed_in": "r²SCAN+U+rVV10 (U = 1 eV on V)", "starting_structure": "a calculated one from the Alexandria database"}, "values": {"anisotropy_constant_MJ_per_m3": 0.0009, "anisotropy_energy_meV_per_magnetic_atom": 0.0014, "hard_axis": "[1 0 0.19]", "direction_is_clear_of_the_known_error": false, "orbital_moments_μB": {"spins along [−0.21 0 1]": {"V": -0.035}, "spins along b": {"V": -0.034}}}, "ground_state": {"method": "r²SCAN+U+rVV10", "program": "dft", "energy_above_hull_meV_per_atom": 34, "magnetic_order": "antiferromagnetic"}, "notes_on_the_results": {"notes": ["In the calculated order, spins are parallel out to 6.53 Å, and opposed in all of the V–V pairs at 6.55 Å and in all at 7.08 Å. The real crystal's pattern can be another.", "These values may be far off, even in sign, since it is an insulator whose V has 2 of one spin's d orbitals, and none of the other's, over 80% full.", "The easiest direction comes out as [−0.21 0 1]. Spins along b cost 0.0014 meV per magnetic atom more, and along [1 0 0.19], the hardest, 0.1369. The barrier between the first two is K = 0.0009 MJ/m³. K is less than semilocal functionals usually miss by in an insulator, so which direction is easier isn't settled.", "In meV per magnetic atom, the energy along b less that along [−0.21 0 1] is made of −0.0002 from spin–orbit coupling in second variation and +0.0016 from the dipolar fields between the atoms (without a sample's shape). Half the change in each element's spin–orbit energy is Rb +0.0002, Cd −0.0014, V +0.0081, Cl −0.0071. That splits what two elements cause together equally between them, and would add up to the first part if second order were exact.", "Orbital moments are means over a site's atoms, projected on orthogonalised (Löwdin) atomic orbitals, in second variation, and positive where parallel to the atom's spin.", "The elements' parts nearly cancel, so second variation may be far off a self-consistent result.", "The dipolar part is summed over the spin density of the run without spin–orbit coupling. It leaves out each atom's field on itself, taking an atom to be all the points that lie nearest to it. With touching spheres as the atoms, it would be +0.0017 meV per magnetic atom, in place of +0.0016.", "In its projected form, r²SCAN sees the spin density only along the direction that is being tested, so a tilt of the spins away from that direction has no exchange field.", "The finest k-mesh has 192 points, with a smearing of 0.05 eV. The directions are compared by their free energies at that smearing. The PAW data and the cutoff, of 429 eV, are the defaults of the DFT code.", "The anisotropy is for 0 K, and includes the dipolar energy. We haven't tested the orbital moments against measurements. The anisotropy belongs to the distorted crystal, and can be quite different in space group P312, with which the relaxation began.", "The remaining notes are on the crystal's structure and ground state.", "The crystal's relaxation began in space group P312 with 9 atoms in the primitive cell, and didn't keep that symmetry."]}, "run_times": {"this_property": ["r²SCAN single point (18 atoms, 24 k-points, spin-polarised): 18 s on 4 vCPUs (Intel Xeon).", "NumPy and SciPy, dipolar sum over the spin density: 11 s on 4 vCPUs (Intel Xeon).", "r²SCAN single point with force-theorem magnetic anisotropy, continued from the converged state, 2 runs (18 atoms, 24 k-points, spin-polarised): 70 s and 3.2 min (192-point k-mesh for the non-self-consistent bands) on 4 vCPUs (Intel Xeon).", "Together these used 19 vCPU-minutes."]}}